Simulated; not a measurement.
{"formula": "Sc10Ga3Bi3", "space_group": "P-62m", "property": "relaxed structure and formation energy", "method": {"name": "r²SCAN", "program": "our DFT code", "known_error": "On alloys and other crystals with few anions or none in our tests, it missed measured formation enthalpies by 0.05 eV per atom and volumes by 1.5% on average. Its competing phases and elements may have used any of our builds. Put on one zero, their energies agreed within 0.13 meV per atom in nine of ten, but about one magnetic run in fifty ended in another state."}, "notes": ["A learned potential took the relaxation's first steps, and DFT finished it. No distortion of lower symmetry was looked for, except any that an order of spins or orbitals brings, so the crystal may be unstable against one.", "The values with spin–orbit coupling rest on a further run, with no atom moved and the spins started along c. All the others leave it out. In our tests on six compounds, our DFT code and VASP differed by 0.01 eV per atom on average in the coupling's effect on the formation energy.", "The hull is built from a list of measured and predicted phases of these elements, in the same method. Most of those were relaxed by a learned potential and then loosely by DFT, which in a few left the potential's cell as it was.", "In our tests the cohesive energies of 22 transition metals missed by 0.4 eV per atom on average, and a compound carries its elements' errors in proportion.", "Without spin–orbit coupling, which lowers free atoms of Tl, Pb, Bi and Po, the cohesive energy is too high.", "The states at the Fermi level are averaged over about 0.1 eV.", "A label such as Sc1 counts that element's sites, in the structure's order.", "The formation energy is relative to hcp Sc (ferromagnetic in r²SCAN, unlike the real metal; the moments lower that metal by about 40 meV per Sc atom), α-Ga and rhombohedral Bi.", "Our list of phases has no other structure of this formula, so none was compared."], "caution": "Some of these results are doubtful; see the notes after them.", "values": {"formation_energy_eV_per_atom": -0.66, "energy_above_hull_meV_per_atom": 9, "cohesive_energy_eV_per_atom": 4.14, "band_gap_eV": 0.0, "states_at_fermi_level_per_eV_per_atom": 0.56, "unenhanced_sommerfeld_coefficient_mJ_per_K2_per_mol_of_atoms": 1.31, "density_g_per_cm3": 5.9, "volume_Å3_per_atom": 22.61, "magnetic_order": "ferromagnetic", "kind_of_order_is_decided_in_this_method": false, "net_moment_μB_per_formula_unit": 0.8, "formation_energy_with_spin_orbit_eV_per_atom": -0.644, "band_gap_with_spin_orbit_eV": 0.0, "dimensions_of_bonding": 3, "is_polar": false, "nearest_neighbours_Å": {"Sc–Ga": 2.82, "Sc–Sc": 2.83, "Sc–Bi": 2.88}, "neighbours": {"Sc1": "3 Ga (2 at 2.82 and 1 at 3.08 Å), 2 Bi at 3.32 Å and 10 Sc (2 at 3.43, 4 at 3.52 and 4 at 3.62 Å)", "Sc2": "3 Bi (2 at 2.88 and 1 at 3.04 Å), 2 Ga at 3.31 Å and 10 Sc (2 at 3.35, 4 at 3.62 and 4 at 3.64 Å)", "Sc3": "8 Sc (1 at 2.83 and 7 at 3.25 to 3.64 Å), 3 Ga at 2.93 Å and 3 Bi at 3.01 Å", "Ga": "9 Sc at 2.82 to 3.31 Å and 2 Bi at 3.51 Å", "Bi": "9 Sc at 2.88 to 3.32 Å and 2 Ga at 3.51 Å"}, "lowest_mixture_of_other_formulas": [{"formula": "Sc2Bi", "space_group": "P4/nmm", "share_of_atoms": 0.469, "formation_energy_eV_per_atom": -0.66, "structure_is_by_analogy": true}, {"formula": "Sc3Ga2", "space_group": "I4/mcm", "share_of_atoms": 0.391, "formation_energy_eV_per_atom": -0.643, "structure_is_from": "the Materials Project"}, {"formula": "Sc5Ga2Bi2", "space_group": "Cmce", "share_of_atoms": 0.141, "formation_energy_eV_per_atom": -0.771, "structure_is_from": "Alexandria"}], "energy_above_that_mixture_meV_per_atom": 9}, "structure": {"cell": {"a": 8.286, "c": 6.086}, "sites": [["Sc", "3f", 0.2388, 0, 0], ["Sc", "3g", 0.7663, 0, 0.5], ["Sc", "4h", "1/3", "2/3", 0.2327], ["Ga", "3f", 0.61, 0, 0], ["Bi", "3g", 0.3994, 0, 0.5]], "relaxed_in": "r²SCAN", "before_relaxation": {"source": "a calculated one from the Alexandria database", "space_group": "P-62m", "cell": {"a": 8.329, "c": 6.084}, "sites": [["Sc", "3f", 0.237, 0, 0], ["Sc", "3g", 0.768, 0, 0.5], ["Sc", "4h", "1/3", "2/3", 0.2334], ["Ga", "3f", 0.6093, 0, 0], ["Bi", "3g", 0.4004, 0, 0.5]]}}, "notes_on_the_results": {"notes": ["The magnetic order is undecided, since the lowest states are too close to rank with confidence. DFT often gives a metal weak moments that the real one lacks, so this one's may not be real.", "Its states at the Fermi level have no value with spin–orbit coupling, since the ground state and the further runs with it and without it don't all have the same net moment, which may or may not be the coupling's doing."]}, "run_times": {"relaxation_and_ground_state": ["The learned potential PET-MAD, first guess at the structure, which DFT may not use (16 atoms): 18 s on 4 vCPUs (AMD EPYC).", "Our DFT code, r²SCAN single point, 7 runs (16 atoms): from 18 s (150 k-points, light settings) to 2.5 min (150 k-points, spin-polarised, light settings) on 4 vCPUs (AMD EPYC), summing to 6.4 min.", "Our DFT code, r²SCAN single point, 5 runs (spin-polarised): from 27 s (16 atoms, 150 k-points, light settings) to 85 s (32 atoms, 75 k-points, light settings) on 16 vCPUs (AMD EPYC), summing to 4.0 min.", "Our DFT code, r²SCAN relaxation (16 atoms, 150 k-points, 5 steps): 18 s on 16 vCPUs (AMD EPYC).", "Our DFT code, r²SCAN single point with band energies (16 atoms, 288 k-points, bands at 78 k-points, spin-polarised): 82 s on 16 vCPUs (AMD EPYC).", "Our DFT code, r²SCAN single point with density of states (16 atoms, 80 k-points, 640-point k-mesh for the density of states, spin-polarised): 32 s on 16 vCPUs (AMD EPYC).", "Our DFT code, r²SCAN+SOC single point with density of states (16 atoms, 80 k-points, 640-point k-mesh for the density of states): 88 s on 16 vCPUs (AMD EPYC).", "Together these used 2.5 vCPU-hours."]}}